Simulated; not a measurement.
{"formula": "ZnIn2Sn", "space_group": "P4/mmm", "property": "relaxed structure and formation energy", "method": {"name": "r²SCAN", "program": "dft", "known_error": "On alloys and other crystals with few anions or none in our tests, it missed measured formation enthalpies by 0.05 eV per atom and volumes by 1.5% on average. Its competing phases and elements may have used any of our builds. Put on one zero, their energies agreed within 0.13 meV per atom in nine of ten, but about one magnetic run in fifty ended in another state."}, "notes": ["A learned potential took the relaxation's first steps, and DFT finished it. No distortion of lower symmetry was looked for, except any that an order of spins or orbitals brings, so the crystal may be unstable against one.", "The values with spin–orbit coupling rest on a further run, with no atom moved. All the others leave it out.", "The hull is built from a list of measured and predicted phases of these elements, in the same method. Most of those were relaxed by a learned potential and then loosely by DFT, which in a few left the potential's cell as it was.", "The states at the Fermi level are averaged over about 0.1 eV.", "The formation energy is relative to hcp Zn, tetragonal In and grey Sn.", "Our list of phases has no other structure of this formula, so none was compared.", "r²SCAN puts grey tin, the reference for Sn, about 0.1 eV per atom too far below white tin, the metal (against the real difference in Mehl et al., arXiv:2010.07168). So a metal's formation energy can be about 0.1 eV too high for each Sn atom, as our fit to measured intermetallics also finds, with a wide scatter. That changes its energy above the hull only where elemental Sn is a competing phase."], "structure": {"cell": {"a": 3.288, "c": 8.725}, "sites": [["Zn", "1a", 0, 0, 0], ["In", "2h", 0.5, 0.5, 0.2171], ["Sn", "1b", 0, 0, 0.5]], "relaxed_in": "r²SCAN", "before_relaxation": {"source": "a calculated one from the Alexandria database", "space_group": "P4/mmm", "cell": {"a": 3.333, "c": 8.781}, "sites": [["Zn", "1a", 0, 0, 0], ["In", "2h", 0.5, 0.5, 0.224], ["Sn", "1b", 0, 0, 0.5]]}}, "values": {"formation_energy_eV_per_atom": 0.133, "energy_above_hull_meV_per_atom": 141, "cohesive_energy_eV_per_atom": 2.25, "band_gap_eV": 0.0, "states_at_fermi_level_per_eV_per_atom": 0.45, "unenhanced_sommerfeld_coefficient_mJ_per_K2_per_mol_of_atoms": 1.05, "density_g_per_cm3": 7.28, "volume_Å3_per_atom": 23.58, "magnetic_order": "none", "formation_energy_with_spin_orbit_eV_per_atom": 0.134, "band_gap_with_spin_orbit_eV": 0.0, "states_at_fermi_level_with_spin_orbit_per_eV_per_atom": 0.44, "dimensions_of_bonding": 3, "is_polar": false, "nearest_neighbours_Å": {"Zn–In": 3.0, "Sn–Sn": 3.29}, "neighbours": {"Zn": "8 In at 3.00 Å and 4 Zn at 3.29 Å [cuboctahedron]", "In": "4 Zn at 3.00 Å, 4 In at 3.29 Å and 4 Sn at 3.39 Å", "Sn": "4 Sn at 3.29 Å and 8 In at 3.39 Å [cuboctahedron]"}, "lowest_mixture_of_other_formulas": [{"formula": "ZnIn2", "space_group": "Fm-3m", "share_of_atoms": 0.75, "formation_energy_eV_per_atom": -0.011, "structure_is_from": "Alexandria"}, {"formula": "Sn", "share_of_atoms": 0.25}], "energy_above_that_mixture_meV_per_atom": 141}, "notes_on_the_results": {"notes": ["No lower state came from starting with parallel or opposed spins."]}, "run_times": {"relaxation_and_ground_state": ["The learned potential PET-MAD, first guess at the structure, which DFT may not use (4 atoms): 10 s on 4 vCPUs (AMD EPYC).", "r²SCAN single point, 10 runs: from 6 s (4 atoms, 384 k-points, light settings) to 14 s (8 atoms, 256 k-points, spin-polarised, light settings) on 4 vCPUs, summing to 90 s.", "r²SCAN relaxation (4 atoms, 384 k-points, 10 steps): 16 s on 4 vCPUs (AMD EPYC).", "r²SCAN relaxation (4 atoms, 2,250 k-points, 9 steps): 20 s on 16 vCPUs (AMD EPYC).", "r²SCAN single point with band energies (4 atoms, 432 k-points, bands at 234 k-points): 11 s on 4 vCPUs (AMD EPYC).", "r²SCAN single point with density of states (4 atoms, 1,600 k-points): 14 s on 4 vCPUs (AMD EPYC).", "r²SCAN+SOC single point with density of states (4 atoms, 1,600 k-points): 9 s on 16 vCPUs (AMD EPYC).", "Together these used 17 vCPU-minutes."]}}